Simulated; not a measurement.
{"formula": "ZnSnSb0.5As1.5", "space_group": "I-42d", "property": "random alloy", "of": {"alloy": "ZnSn(Sb1-xAsx)2", "x": 0.75}, "method": {"name": "r²SCAN+rVV10 on a special quasirandom cell of 96 atoms, at 0 K and without the entropy of mixing; the gap is HSE06's without spin–orbit coupling, self-consistent on one k-point, plus what a dense mesh adds in the end members, and with degenerate band edges averaged", "program": "The DFT code, and icet 4.0 for the arrangement", "known_error": "In our tests on 14 alloys of tetrahedral semiconductors, the gap (with spin–orbit coupling, where that was calculated) was on average 0.2 eV narrower than the measured one (mostly at low temperature); outside the nitrides the bowing was on average 0.1 eV off, and usually too small; and six alloys' interaction parameters lay on average 0.03 eV from those fitted to phase diagrams, usually above."}, "notes": ["The distances are means over each shared site's 4 nearest atoms."], "structure": {"cell": {"a": 5.949, "c": 11.936}, "sites": [["Zn", "4a", 0, 0, 0], ["Sn", "4b", 0, 0, 0.5], [{"Sb": 0.25, "As": 0.75}, "8d", 0.2253, 0.25, 0.125]], "relaxed_in": "r²SCAN+rVV10", "starting_structure": "one between the relaxed ZnSnSb2 and ZnSnAs2, both begun in the structure of ZnSnSb2, which is a calculated one from the Materials Project"}, "values": {"band_gap_eV": 0.57, "band_gap_with_spin_orbit_eV": 0.44, "gap_type": "direct", "valence_top_at": "Γ", "conduction_bottom_at": "Γ", "bowing_at_this_x_eV": 0.79, "end_members_gaps_in_this_structure_eV": {"ZnSnSb2": 0.58, "ZnSnAs2": 0.76}, "mixing_energy_meV_per_atom": 14.6, "interaction_parameter_eV_per_shared_site": 0.155, "formation_energy_eV_per_atom": -0.193, "density_g_per_cm3": 5.62, "volume_Å3_per_atom": 26.41, "volume_above_vegards_law_percent": 0.0, "mean_nearest_neighbour_distances_Å": {"Zn–Sb": 2.61, "Zn–As": 2.46, "Sn–Sb": 2.78, "Sn–As": 2.63}}, "ground_state": {"method": "r²SCAN+rVV10", "program": "dft", "energy_above_hull_meV_per_atom": 15}, "notes_on_the_results": {"notes": ["The gap with spin–orbit coupling is HSE06's, less the 0.13 eV that the coupling takes from r²SCAN+rVV10's gap in this cell.", "The structure is the supercell's average, in ZnSnSb2's symmetry, and the atoms lie up to 0.26 Å from its sites. A learned potential took the relaxation's first steps, and DFT finished it.", "The formation energy is relative to hcp Zn, grey Sn, grey As and rhombohedral Sb."]}, "run_times": {"this_property": ["r²SCAN+rVV10 single point, 6 runs (8 atoms): from 6 s (75 k-points, light settings) to 13 s (6×6×6 k-mesh) on 4 vCPUs (AMD EPYC), summing to 54 s.", "r²SCAN+rVV10 relaxation (8 atoms, 75 k-points, 5 steps): 12 s on 4 vCPUs (AMD EPYC).", "r²SCAN+rVV10 single point with band energies, 4 runs (8 atoms, 5×5×5 k-mesh): from 10 s (bands at 10 k-points) to 19 s (bands at 61 k-points) on 4 vCPUs (AMD EPYC), summing to 50 s.", "r²SCAN+rVV10+SOC single point with band energies (8 atoms, 75 k-points, bands at 8 k-points): 11 s on 16 vCPUs (AMD EPYC).", "r²SCAN+rVV10+SOC single point with density of states (8 atoms, 75 k-points, 600-point k-mesh for the density of states): 2.5 min on 4 vCPUs (Intel Xeon 6975P-C).", "The learned potential PET-MAD, first guess at the structure, which DFT may not use (8 atoms): 8 s on 4 vCPUs (AMD EPYC).", "r²SCAN+rVV10 single point, 7 runs (8 atoms): from 7 s (75 k-points, light settings) to 18 s (96 k-points) on 4 vCPUs (AMD EPYC), summing to 87 s.", "r²SCAN+rVV10 relaxation (8 atoms, 5×5×5 k-mesh, 5 steps): 16 s on 4 vCPUs (AMD EPYC).", "r²SCAN+rVV10 relaxation (96 atoms, 2×2×2 k-mesh, 5 steps): 2.5 min on 16 vCPUs (AMD EPYC).", "r²SCAN+rVV10 single point with band energies, 4 runs (8 atoms): from 8 s (147 k-points, bands at 3 k-points) to 18 s (147 k-points, bands at 70 k-points) on 4 vCPUs (AMD EPYC), summing to 47 s.", "r²SCAN+rVV10 single point with band energies (96 atoms, 1 k-point, bands at 1 k-point): 32 s on 16 vCPUs (AMD EPYC).", "The learned potential PET-MAD, relaxations of the shaken end members, with the choice of their supercell (96 atoms): 66 s on 4 vCPUs (AMD EPYC).", "HSE06 single point with band energies, 4 runs (8 atoms, bands at 4 k-points): from 19 s (12 k-points) to 37 s (75 k-points) on 16 vCPUs (AMD EPYC), summing to 1.7 min.", "icet and the learned potential PET-MAD, search for a special quasirandom structure, and its relaxation to start DFT from (96 atoms): 57 s on 4 vCPUs (AMD EPYC).", "r²SCAN+rVV10+SOC single point with band energies, 2 runs (8 atoms, 12 k-points, bands at 4 k-points): 20 to 29 s each on 4 vCPUs (AMD EPYC).", "r²SCAN+rVV10+SOC single point with band energies (96 atoms, 1 k-point, bands at 1 k-point): 2.1 min on 16 vCPUs (AMD EPYC).", "HSE06 single point with unfolded bands (96 atoms, 1 k-point, bands at 1 k-point): 24 min on 32 vCPUs (AMD EPYC).", "Together these used 15 vCPU-hours.", "Of these, the runs added for a random alloy's supercell (methods run: r²SCAN+rVV10, a learned potential, HSE06, r²SCAN+rVV10+SOC) used 15 vCPU-hours.", "A calculation may also rest on runs that weren't added for it.", "Its runs, timed or not, include those on its pure end members."]}}